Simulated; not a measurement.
{"formula": "C26H19N3O6", "space_group": "C2", "property": "electric field gradients and quadrupole couplings", "method": {"name": "r²SCAN+rVV10", "program": "dft", "known_error": "In our tests on 74 crystals, 83 quadrupole couplings of various elements lay typically 10% from the measured ones, and within 25% four times in five, though small ones can be far off."}, "notes": ["The gradients are for atoms at rest. Vzz is the tensor's principal value of largest size. A coupling is the size of eQVzz/h, for the isotope's tabulated quadrupole moment Q (Stone, IAEA, INDC(NDS)-0833, 2021). A site's number counts its element's sites in the structure's order.", "Our tests had no ²H, and no ¹⁴N in a molecule. Where water or a CH₃, NH₃ or NH₄ group turns, a measured coupling is an average, and can be far smaller.", "The remaining notes are on the crystal's structure and ground state.", "In a crystal of molecules, the gap in r²SCAN+rVV10 was typically 35 to 45% narrower than by G₀W₀ in our tests."], "caution": "Some of these results are doubtful; see the notes after them.", "values": {"sites": {"C1": {"Vzz_1e21_V_per_m2": -2.88, "asymmetry": 0.46}, "C2": {"Vzz_1e21_V_per_m2": 3.55, "asymmetry": 0.07}, "C3": {"Vzz_1e21_V_per_m2": 3.53, "asymmetry": 0.13}, "C4": {"Vzz_1e21_V_per_m2": 2.39, "asymmetry": 0.61}, "C5": {"Vzz_1e21_V_per_m2": 3.36, "asymmetry": 0.8}, "C6": {"Vzz_1e21_V_per_m2": 3.46, "asymmetry": 0.16}, "C7": {"Vzz_1e21_V_per_m2": 2.29, "asymmetry": 0.48}, "C8": {"Vzz_1e21_V_per_m2": 3.16, "asymmetry": 0.09}, "C9": {"Vzz_1e21_V_per_m2": 3.57, "asymmetry": 0.74}, "C10": {"Vzz_1e21_V_per_m2": 2.7, "asymmetry": 0.73}, "C11": {"Vzz_1e21_V_per_m2": 4.24, "asymmetry": 0.07}, "C12": {"Vzz_1e21_V_per_m2": 3.16, "asymmetry": 0.03}, "C13": {"Vzz_1e21_V_per_m2": 3.17, "asymmetry": 0.77}, "C14": {"Vzz_1e21_V_per_m2": 3.04, "asymmetry": 0.07}, "H1": {"Vzz_1e21_V_per_m2": 2.95, "asymmetry": 0.03, "isotope": "2H", "quadrupole_coupling_size_MHz": 0.204, "highest_NQR_line_MHz": 0.155}, "H2": {"Vzz_1e21_V_per_m2": 2.8, "asymmetry": 0.08, "isotope": "2H", "quadrupole_coupling_size_MHz": 0.193, "highest_NQR_line_MHz": 0.149}, "H3": {"Vzz_1e21_V_per_m2": 2.82, "asymmetry": 0.04, "isotope": "2H", "quadrupole_coupling_size_MHz": 0.195, "highest_NQR_line_MHz": 0.148}, "H4": {"Vzz_1e21_V_per_m2": 2.9, "asymmetry": 0.04, "isotope": "2H", "quadrupole_coupling_size_MHz": 0.2, "highest_NQR_line_MHz": 0.152}, "H5": {"Vzz_1e21_V_per_m2": 1.37, "asymmetry": 0.25, "isotope": "2H", "quadrupole_coupling_size_MHz": 0.095, "highest_NQR_line_MHz": 0.077}, "H6": {"Vzz_1e21_V_per_m2": 2.82, "asymmetry": 0.07, "isotope": "2H", "quadrupole_coupling_size_MHz": 0.195, "highest_NQR_line_MHz": 0.15}, "H7": {"Vzz_1e21_V_per_m2": 2.81, "asymmetry": 0.03, "isotope": "2H", "quadrupole_coupling_size_MHz": 0.194, "highest_NQR_line_MHz": 0.147}, "H8": {"Vzz_1e21_V_per_m2": 2.86, "asymmetry": 0.05, "isotope": "2H", "quadrupole_coupling_size_MHz": 0.198, "highest_NQR_line_MHz": 0.151}, "H9": {"Vzz_1e21_V_per_m2": 2.75, "asymmetry": 0.07, "isotope": "2H", "quadrupole_coupling_size_MHz": 0.19, "highest_NQR_line_MHz": 0.146}, "H10": {"Vzz_1e21_V_per_m2": 2.88, "asymmetry": 0.05, "isotope": "2H", "quadrupole_coupling_size_MHz": 0.199, "highest_NQR_line_MHz": 0.152}, "O1": {"Vzz_1e21_V_per_m2": -15.8, "asymmetry": 0.1, "isotope": "17O", "quadrupole_coupling_size_MHz": 9.79, "highest_NQR_line_MHz": 2.93}, "O2": {"Vzz_1e21_V_per_m2": 11.9, "asymmetry": 0.06, "isotope": "17O", "quadrupole_coupling_size_MHz": 7.37, "highest_NQR_line_MHz": 2.21}, "O3": {"Vzz_1e21_V_per_m2": -14.6, "asymmetry": 0.1, "isotope": "17O", "quadrupole_coupling_size_MHz": 9.05, "highest_NQR_line_MHz": 2.71}, "N1": {"Vzz_1e21_V_per_m2": -7.12, "asymmetry": 0.15, "Vzz_axis": "at 89° to its shortest bond (to C)", "isotope": "14N", "quadrupole_coupling_size_MHz": 3.52, "highest_NQR_line_MHz": 2.77}, "N2": {"Vzz_1e21_V_per_m2": -7.8, "asymmetry": 0.21, "Vzz_axis": "at 59° to its shortest bond (to C)", "isotope": "14N", "quadrupole_coupling_size_MHz": 3.85, "highest_NQR_line_MHz": 3.1}}}, "structure": {"cell": {"a": 23.417, "b": 12.637, "c": 3.639, "beta": 96.24}, "sites": [["C", "2a", 0, 0, 0], ["C", "2a", 0, 0.2188, 0], ["C", "4c", 0.0274, 0.5263, 0.941], ["C", "4c", 0.0273, 0.7141, 0.9411], ["C", "4c", 0.0451, 0.8251, 0.8937], ["C", "4c", 0.0472, 0.0539, 0.173], ["C", "4c", 0.0471, 0.164, 0.1717], ["C", "4c", 0.0556, 0.621, 0.8808], ["C", "4c", 0.0975, 0.2208, 0.3645], ["C", "4c", 0.1981, 0.5155, 0.5934], ["C", "4c", 0.2083, 0.9958, 0.0826], ["C", "4c", 0.222, 0.8912, 0.0151], ["C", "4c", 0.2239, 0.3541, 0.8534], ["C", "4c", 0.251, 0.5592, 0.7168], ["H", "2a", 0, 0.3042, 0], ["H", "4c", 0.0484, 0.4518, 0.8968], ["H", "4c", 0.0832, 0.0114, 0.3148], ["H", "4c", 0.0981, 0.6218, 0.7884], ["H", "4c", 0.1295, 0.3603, 0.4871], ["H", "4c", 0.1655, 0.561, 0.4268], ["H", "4c", 0.1668, 0.0281, 0.9794], ["H", "4c", 0.1911, 0.8398, 0.8615], ["H", "4c", 0.2104, 0.2732, 0.8954], ["H", "4c", 0.239, 0.14, 0.3513], ["O", "4c", 0.0881, 0.8584, 0.7771], ["O", "4c", 0.0923, 0.3247, 0.354], ["O", "4c", 0.139, 0.1741, 0.5195], ["N", "2a", 0, 0.8879, 0], ["N", "4c", 0.1846, 0.4152, 0.6615]], "relaxed_in": "r²SCAN+rVV10", "starting_structure": "a measured one from the Crystallography Open Database"}, "ground_state": {"method": "r²SCAN+rVV10", "program": "dft", "energy_above_hull_meV_per_atom": 211, "magnetic_order": "none"}, "notes_on_the_results": {"notes": ["By Löwdin's projections, N1's p orbital along the axis of Vzz holds 1.55 electrons, and the two across it 1.20 each on average; N2's p orbital along the axis of Vzz holds 1.53 electrons, and the two across it 1.18 each on average. These counts move charge from anions to cations, so they compare only between sites with like neighbours, and to about 0.03 electron. In our tests such counts followed large changes of a gradient, but not always those of about 10%.", "Where the asymmetry is near 1, Vzz's sign and axis say little.", "The remaining notes are on the crystal's structure and ground state.", "Its volume ends 7% smaller than in the measured structure from which it began. The calculation leaves out thermal and zero-point expansion."]}, "run_times": {"this_property": ["r²SCAN+rVV10 single point with electric field gradients (54 atoms, 80 k-points): 31 s on 16 vCPUs (AMD EPYC).", "r²SCAN+rVV10 single point (54 atoms, 80 k-points): 41 s on 16 vCPUs (AMD EPYC).", "Together these used 19 vCPU-minutes."]}}